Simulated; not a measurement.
{"formula": "Na3MgMn2O6", "space_group": "P1", "property": "relaxed structure and formation energy", "method": {"name": "r²SCAN+U (U = 1.7 eV on Mn)", "program": "dft", "known_error": "On oxides and halides with a U in our tests, it missed measured formation enthalpies by 0.03 eV per atom and volumes by 1% on average. Its competing phases and elements may have used any of our builds. Put on one zero, their energies agreed within 0.13 meV per atom in nine of ten, but about one magnetic run in fifty ended in another state."}, "notes": ["A learned potential took the relaxation's first steps, and DFT finished it. No distortion of lower symmetry was looked for, except any that an order of spins or orbitals brings, so the crystal may be unstable against one.", "The hull is built from a list of measured and predicted phases of these elements, in the same method. Most of those were relaxed by a learned potential and then loosely by DFT, which in a few left the potential's cell as it was.", "The energies of the metals with a U, and of O₂, F₂ and Cl₂, each have a shift that is fitted to measured formation enthalpies.", "A label such as Na1 counts that element's sites, in the structure's order.", "The formation energy is relative to bcc Na, hcp Mg, Mn's fitted energy and O₂'s fitted energy.", "Our list of phases has no other structure of this formula, so none was compared.", "Its gap is called direct or indirect in the zone of the magnetic cell, which is twice as large as the crystal's primitive cell and folds its bands.", "In our tests on oxides, the gap in r²SCAN with a U missed measured ones by 0.5 eV on average, and was about as often too wide as too narrow.", "r²SCAN+U can choose the wrong magnetic order, or give one to a crystal that really has none."], "caution": "Some of these results are doubtful; see the notes after them.", "structure": {"cell": {"a": 5.139, "b": 5.145, "c": 5.557, "alpha": 72.52, "beta": 80.84, "gamma": 61.85}, "sites": [["Na", "1a", 0, 0, 0], ["Na", "1a", 0.3287, 0.3361, -0.0006], ["Na", "1a", 0.6676, 0.6698, 0.992], ["Mg", "1a", 0.9978, 0.5015, 0.4976], ["Mn", "1a", 0.3354, 0.8394, 0.4971], ["Mn", "1a", 0.669, 0.1745, 0.4967], ["O", "1a", 0.3526, 0.0903, 0.6939], ["O", "1a", 0.3565, 0.5578, 0.3074], ["O", "1a", 0.6513, 0.9216, 0.3022], ["O", "1a", 0.6746, 0.4008, 0.7063], ["O", "1a", 0.9681, 0.2506, 0.2865], ["O", "1a", 0.9918, 0.7971, 0.6859]], "relaxed_in": "r²SCAN+U (U = 1.7 eV on Mn)", "before_relaxation": {"source": "a guess, made by putting other elements into another crystal's structure, and relaxing or resizing it with learned potentials", "space_group": "P1", "cell": {"a": 5.11, "b": 5.12, "c": 5.551, "alpha": 72.69, "beta": 80.86, "gamma": 62.04}, "sites": [["Na", "1a", 0, 0, 0], ["Na", "1a", 0.3283, 0.3363, 0], ["Na", "1a", 0.6672, 0.6709, 0.9912], ["Mg", "1a", 0.9977, 0.5021, 0.4975], ["Mn", "1a", 0.3348, 0.8398, 0.4972], ["Mn", "1a", 0.6684, 0.1756, 0.4963], ["O", "1a", 0.3509, 0.0906, 0.6938], ["O", "1a", 0.3549, 0.5602, 0.3064], ["O", "1a", 0.6503, 0.9213, 0.3017], ["O", "1a", 0.672, 0.4039, 0.7052], ["O", "1a", 0.9692, 0.2494, 0.2867], ["O", "1a", 0.9923, 0.7971, 0.6863]]}}, "values": {"formation_energy_eV_per_atom": -2.165, "energy_above_hull_meV_per_atom": 0, "band_gap_eV": 1.14, "gap_is_direct": false, "least_direct_gap_eV": 1.28, "density_g_per_cm3": 4.02, "volume_Å3_per_atom": 10.3, "magnetic_order": "antiferromagnetic", "kind_of_order_is_decided_in_this_method": true, "net_moment_μB_per_formula_unit": 0.0, "dimensions_of_bonding": 3, "is_polar": true, "nearest_neighbours_Å": {"Mn–O": 1.89, "Mg–O": 2.05, "Na–O": 2.27}, "neighbours": {"Na1, Na2 and Na3": "6 O at 2.27 to 2.50 Å [NaO₆ octahedron, angles 74 to 105°]", "Mg": "6 O at 2.05 to 2.14 Å [MgO₆ octahedron, angles 80 to 99°]", "Mn1": "6 O at 1.95 to 2.20 Å [MnO₆ octahedron, uneven bonds, angles 79 to 97°]", "Mn2": "6 O at 1.89 to 1.98 Å [MnO₆ octahedron, angles 82 to 95°]", "O1, O2, O3 and O6": "2 Mn at 1.95 to 1.99 Å, 1 Mg at 2.07 to 2.14 Å and 3 Na at 2.30 to 2.50 Å", "O4 and O5": "2 Mn (1 at 1.89 to 1.90 and 1 at 2.20 Å), 1 Mg at 2.05 Å and 3 Na at 2.27 to 2.39 Å"}, "shortest_distances_of_other_pairs_Å": {"Mg–Mn": 2.89, "Na–Na": 2.93, "Mn–Mn": 2.95, "Na–Mg": 3.12, "Na–Mn": 3.14}, "lowest_mixture_of_other_formulas": [{"formula": "Na2MgMnO4", "space_group": "P2/m", "share_of_atoms": 0.667, "formation_energy_eV_per_atom": -2.215, "structure_is_by_analogy": true}, {"formula": "NaMnO2", "space_group": "Pmmn", "share_of_atoms": 0.333, "formation_energy_eV_per_atom": -2.05, "structure_is_from": "the Materials Project"}], "energy_above_that_mixture_meV_per_atom": -5}, "notes_on_the_results": {"notes": ["Through its 6 O, each Na shares edges with 6 Na, 2 Mg and 4 Mn, and corners with 2 Mg and 4 Mn. Through its 6 O, Mg shares edges with 6 Na and 6 Mn, and corners with 6 Na. Through its 6 O, each Mn shares edges with 6 Na, 3 Mg and 3 Mn, and corners with 6 Na.", "The relaxed crystal is itself among the listed phases, one built by analogy with a form of Na₃MgRh₂O₆.", "Occupations of the d shells' natural orbitals, out of 1 for each spin, with U = 1.7 eV on Mn: Mn1, majority 1.00 × 3, 0.98, 0.47 and minority 0.24, 0.17, 0.08, 0.07, 0.06; Mn2, majority 1.00 × 2, 0.99, 0.50 × 2 and minority 0.33, 0.31, 0.13, 0.11 × 2.", "The electrons with a U may settle in several states, and this is the lowest that a search found in this cell."]}, "run_times": {"relaxation_and_ground_state": ["The learned potential PET-OMat, first guess at the structure, which DFT may not use (12 atoms): 15 s on 4 vCPUs (AMD EPYC).", "r²SCAN+U single point, 9 runs (spin-polarised): from 22 s (24 atoms, 24 k-points, light settings) to 44 s (12 atoms, 80 k-points) on 4 vCPUs (Intel Xeon), summing to 4.6 min.", "r²SCAN+U single point, 14 runs (24 atoms, spin-polarised, light settings): from 10 s (40 k-points) to 15 s (48 k-points) on 16 vCPUs (Intel Xeon), summing to 2.8 min.", "r²SCAN+U search for the lowest filling of the orbitals, 2 runs (spin-polarised, light settings): 28 s (12 atoms, 3×3×3 k-mesh) and 42 s (24 atoms, 12 k-points) on 4 vCPUs (Intel Xeon).", "r²SCAN+U relaxation, 5 runs (spin-polarised): from 46 s (12 atoms, 336 k-points, 2 steps) to 1.8 min (24 atoms, 168 k-points, 2 steps) on 16 vCPUs (Intel Xeon), summing to 5.0 min.", "r²SCAN+U single point with band energies, 3 runs (24 atoms, 168 k-points, spin-polarised): from 47 s (bands at 15 k-points) to 80 s (bands at 145 k-points) on 16 vCPUs (Intel Xeon), summing to 3.0 min.", "Together these used 3.3 vCPU-hours."]}}